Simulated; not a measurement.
{"formula": "Bi5CoFe4O15", "space_group": "P1", "property": "relaxed structure and formation energy", "method": {"name": "r²SCAN+U (U = 2.3 eV on Co and 2.5 eV on Fe)", "program": "dft", "known_error": "On oxides and halides with a U in our tests, it missed measured formation enthalpies by 0.03 eV per atom and volumes by 1% on average. Its competing phases and elements may have used any of our builds. Put on one zero, their energies agreed within 0.13 meV per atom in nine of ten, but about one magnetic run in fifty ended in another state."}, "notes": ["A learned potential took the relaxation's first steps, and DFT finished it. No distortion of lower symmetry was looked for, except any that an order of spins or orbitals brings, so the crystal may be unstable against one.", "The values with spin–orbit coupling rest on a further run, with no atom moved and the spins started along c. All the others leave it out. In our tests on four compounds of Pb, formation energies lay 0.12 eV per atom below measured enthalpies on average without the coupling, and 0.03 below with it.", "The hull is built from a list of measured and predicted phases of these elements, in the same method. Most of those were relaxed by a learned potential and then loosely by DFT, which in a few left the potential's cell as it was.", "The energies of the metals with a U, and of O₂, F₂ and Cl₂, each have a shift that is fitted to measured formation enthalpies.", "A label such as Bi1 counts that element's sites, in the structure's order.", "The formation energy is relative to rhombohedral Bi, Co's fitted energy, Fe's fitted energy and O₂'s fitted energy.", "In our tests on oxides, the gap in r²SCAN with a U missed measured ones by 0.5 eV on average, and was about as often too wide as too narrow.", "With spin–orbit coupling a gap in r²SCAN+U is usually too narrow, so it needn't be nearer the real one than the gap without.", "r²SCAN+U can choose the wrong magnetic order, or give one to a crystal that really has none."], "caution": "Some of these results are doubtful; see the notes after them.", "values": {"formation_energy_eV_per_atom": -1.477, "energy_above_hull_meV_per_atom": 16, "band_gap_eV": 2.26, "density_g_per_cm3": 7.71, "volume_Å3_per_atom": 13.51, "magnetic_order": "antiferromagnetic", "kind_of_order_is_decided_in_this_method": true, "net_moment_μB_per_formula_unit": 0.0, "formation_energy_with_spin_orbit_eV_per_atom": -1.385, "band_gap_with_spin_orbit_eV": 2.11, "dimensions_of_bonding": 3, "is_polar": true, "nearest_neighbours_Å": {"Co–O": 1.75, "Fe–O": 1.84, "Bi–O": 2.2}, "neighbours": {"Bi1, Bi2 and Bi3": "7 O (5 at 2.20 to 2.51 and 2 at 2.82 to 2.92 Å) [1 more O at 3.32 to 3.34 Å]", "Bi4 and Bi5": "7 O at 2.21 to 2.89 Å [1 more O at 3.16 to 3.22 Å]", "Co": "5 O (1 at 1.75 and 4 at 1.99 to 2.03 Å) [CoO₅ square pyramid]", "Fe1, Fe2, Fe3 and Fe4": "5 O at 1.84 to 2.03 Å [FeO₅ square pyramid]", "O1": "2 Fe at 1.97 and 2.01 Å and 2 Bi at 2.21 and 2.47 Å", "O2, O3, O4, O6, O8 and O10": "2 Fe at 1.97 to 2.02 Å and 2 Bi (1 at 2.20 to 2.22 and 1 at 2.48 to 2.52 Å)", "O5": "2 Co at 2.00 and 2.03 Å and 2 Bi at 2.20 and 2.32 Å", "O7 and O9": "1 Fe at 1.98 to 2.03 Å, 1 Co at 1.99 to 2.01 Å and 2 Bi at 2.21 to 2.46 Å", "O11": "1 Co at 1.75 Å and 3 Bi (1 at 2.56, 1 at 2.80 and 1 at 2.89 Å)", "O12, O13, O14 and O15": "1 Fe at 1.84 to 1.85 Å and 3 Bi (1 at 2.30 to 2.35 and 2 at 2.81 to 2.92 Å)"}, "shortest_distances_of_other_pairs_Å": {"Bi–Fe": 3.21, "Bi–Co": 3.22, "Bi–Bi": 3.64, "Co–Fe": 3.73, "Co–Co": 3.76, "Fe–Fe": 3.76}, "lowest_mixture_of_other_formulas": [{"formula": "Bi2O3", "space_group": "P2_1/c", "share_of_atoms": 0.433, "formation_energy_eV_per_atom": -1.373, "structure_is_from": "the Materials Project"}, {"formula": "Fe2O3", "space_group": "R-3c", "share_of_atoms": 0.4, "formation_energy_eV_per_atom": -1.703, "structure_is_from": "the Materials Project"}, {"formula": "Co3O4", "space_group": "Fd-3m", "share_of_atoms": 0.093, "formation_energy_eV_per_atom": -1.309, "structure_is_from": "the Materials Project"}, {"formula": "Bi4O7", "space_group": "P-1", "share_of_atoms": 0.073, "formation_energy_eV_per_atom": -1.291, "structure_is_from": "the Materials Project"}], "energy_above_that_mixture_meV_per_atom": 16}, "structure": {"cell": {"a": 3.755, "b": 5.972, "c": 15.083, "alpha": 87.53, "beta": 88.56, "gamma": 88.5}, "sites": [["Bi", "1a", 0, 0, 0], ["Bi", "1a", -0.0006, 0.7978, 0.5982], ["Bi", "1a", -0.006, 0.4007, 0.7997], ["Bi", "1a", 0.0239, 0.1825, 0.404], ["Bi", "1a", -0.0008, 0.5988, 0.2014], ["Co", "1a", 0.5547, 0.7146, 0.423], ["Fe", "1a", 0.5499, 0.3222, 0.625], ["Fe", "1a", 0.5547, 0.1204, 0.2276], ["Fe", "1a", 0.553, 0.5205, 0.0267], ["Fe", "1a", 0.5512, 0.9208, 0.8259], ["O", "1a", 0.0485, 0.4031, 0.6536], ["O", "1a", 0.052, 0.1956, 0.257], ["O", "1a", 0.0517, 0.601, 0.0551], ["O", "1a", 0.0502, -0.0008, 0.8547], ["O", "1a", 0.0512, 0.8084, 0.4524], ["O", "1a", 0.5613, 0.3985, 0.1531], ["O", "1a", 0.5549, 0.6042, 0.5505], ["O", "1a", 0.5577, 0.2012, 0.7517], ["O", "1a", 0.5527, 0.0099, 0.3566], ["O", "1a", 0.5577, 0.8032, 0.9534], ["O", "1a", 0.5795, 0.4905, 0.3521], ["O", "1a", 0.5857, 0.2756, 0.9556], ["O", "1a", 0.5796, 0.077, 0.5547], ["O", "1a", 0.5842, 0.8708, 0.1591], ["O", "1a", 0.5801, 0.6726, 0.7565]], "relaxed_in": "r²SCAN+U (U = 2.3 eV on Co and 2.5 eV on Fe)", "before_relaxation": {"source": "a calculated one from the Materials Project", "space_group": "P1", "cell": {"a": 3.795, "b": 6.342, "c": 14.721, "alpha": 87.93, "beta": 88.83, "gamma": 88.19}, "sites": [["Bi", "1a", 0, 0, 0], ["Bi", "1a", 0.0004, 0.8038, 0.5987], ["Bi", "1a", 0.0039, 0.404, 0.7994], ["Bi", "1a", 0.0083, 0.1902, 0.4039], ["Bi", "1a", 0.0112, 0.6035, 0.1982], ["Co", "1a", 0.5513, 0.7607, 0.4036], ["Fe", "1a", 0.548, 0.3747, 0.6048], ["Fe", "1a", 0.5497, 0.1679, 0.2067], ["Fe", "1a", 0.5496, 0.5665, 0.0047], ["Fe", "1a", 0.5503, 0.971, 0.8044], ["O", "1a", 0.0441, 0.4569, 0.6332], ["O", "1a", 0.0449, 0.2589, 0.2333], ["O", "1a", 0.0453, 0.6514, 0.0349], ["O", "1a", 0.0463, 0.0575, 0.8339], ["O", "1a", 0.0458, 0.8505, 0.4352], ["O", "1a", 0.5468, 0.4548, 0.1356], ["O", "1a", 0.5465, 0.6564, 0.534], ["O", "1a", 0.5495, 0.255, 0.7339], ["O", "1a", 0.552, 0.048, 0.3348], ["O", "1a", 0.5523, 0.8477, 0.9339], ["O", "1a", 0.5736, 0.5611, 0.3235], ["O", "1a", 0.5761, 0.3539, 0.9225], ["O", "1a", 0.5772, 0.1566, 0.5226], ["O", "1a", 0.5772, 0.9565, 0.1222], ["O", "1a", 0.5791, 0.7573, 0.7226]]}}, "notes_on_the_results": {"notes": ["The crystal's relaxation moved far from the starting structure.", "Through its 7 O, each Bi shares edges with 4 Bi, 0 to 2 Co and 2 to 4 Fe, and corners with 2 Bi, 0 to 2 Co and 1 to 3 Fe. Through its 5 O, Co shares edges with 4 Bi, and corners with 3 Bi, 2 Co (Co–O–Co 138°) and 2 Fe. Through their 5 O, Fe1 and Fe2 each share edges with 4 Bi, and corners with 3 Bi, 1 Co and 3 Fe (Fe–O–Fe 141 to 144°). Through their 5 O, Fe3 and Fe4 each share edges with 4 Bi, and corners with 3 Bi and 4 Fe (Fe–O–Fe 141 to 144°).", "No other structure of this formula was found to lie lower.", "Occupations of the d shells' natural orbitals, out of 1 for each spin, with U = 2.3 eV on Co and 2.5 eV on Fe: Co, majority 1.00, 0.99 × 4 and minority 0.99, 0.33, 0.26, 0.25, 0.19; Fe1, majority 1.00, 0.99 × 4 and minority 0.24, 0.23, 0.16, 0.15, 0.07; Fe2, majority 1.00, 0.99 × 4 and minority 0.25, 0.23, 0.16, 0.15, 0.07; Fe3, majority 1.00, 0.99 × 4 and minority 0.25, 0.23, 0.16, 0.15, 0.07. Other sites are left out.", "The electrons with a U may settle in several states, and this is the lowest that a search found in this cell.", "Whether the band gap is direct is left open, since the calculated cell, of 50 atoms, is nearly 10 copies of a smaller one, whose bands it folds together.", "Its band edges weren't searched for again with spin–orbit coupling, so its gap with that may be too wide."]}, "run_times": {"relaxation_and_ground_state": ["The learned potential PET-OMat, first guess at the structure, which DFT may not use (25 atoms): 13 s on 4 vCPUs (Intel Xeon).", "r²SCAN+U single point, 56 runs (spin-polarised): from 16 s (25 atoms, 30 k-points, light settings) to 3.3 min (50 atoms, 60 k-points) on 16 vCPUs, summing to 27 min.", "r²SCAN+U single point (25 atoms, 30 k-points, light settings): 28 s on 4 vCPUs (AMD EPYC).", "r²SCAN+U search for the lowest filling of the orbitals (25 atoms, 8 k-points, spin-polarised, light settings): 3.0 min on 4 vCPUs (AMD EPYC).", "r²SCAN+U search for the lowest filling of the orbitals (50 atoms, 6 k-points, spin-polarised, light settings): 26 s on 16 vCPUs (AMD EPYC).", "r²SCAN+U relaxation, 3 runs (spin-polarised): from 1.7 min (50 atoms, 16 k-points, 7 steps) to 2.3 min (25 atoms, 30 k-points, 11 steps) on 16 vCPUs, summing to 5.9 min.", "r²SCAN+U single point with band energies, 3 runs (50 atoms, spin-polarised): from 43 s (12 k-points, bands at 12 k-points) to 4.4 min (60 k-points, bands at 69 k-points) on 16 vCPUs (AMD EPYC), summing to 9.1 min.", "r²SCAN+U+SOC single point with band energies (50 atoms, 12 k-points, bands at 12 k-points): 2.0 min on 16 vCPUs (AMD EPYC).", "Together these used 12 vCPU-hours."]}}